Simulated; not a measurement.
{"formula": "Mg14CoMnO16", "space_group": "P4/mmm", "property": "electric field gradients and quadrupole couplings", "method": {"name": "r²SCAN+U (U = 2.3 eV on Co and 1.7 eV on Mn)", "program": "dft", "known_error": "In our tests on 74 crystals, none a known magnet or with a U, 83 quadrupole couplings lay typically 10% from the measured ones, but small ones can be far off, and in four salts with nearly degenerate d orbitals Fe's Mössbauer splittings were mostly 1.6 to 3 times too large."}, "notes": ["The gradients are for atoms at rest. Vzz is the tensor's principal value of largest size. A coupling is the size of eQVzz/h, for the isotope's tabulated quadrupole moment Q (Stone, IAEA, INDC(NDS)-0833, 2021). A site's number counts its element's sites in the structure's order.", "The gradients are those of the magnetic state, whose order, uneven filling of the orbitals or slight distortion can give a site a gradient or an asymmetry that the structure's symmetry forbids. Where it makes a site's atoms differ, the largest is given. An NQR line leaves out the hyperfine field of that order, which would split it.", "The remaining notes are on the crystal's structure and ground state.", "In our tests on oxides, the gap in r²SCAN with a U missed measured ones by 0.5 eV on average, and was about as often too wide as too narrow.", "r²SCAN+U can choose the wrong magnetic order, or give one to a crystal that really has none."], "caution": "Some of these results are doubtful; see the notes after them.", "values": {"sites": {"Mg1": {"Vzz_1e21_V_per_m2": -0.71, "asymmetry": 0.02, "isotope": "25Mg", "quadrupole_coupling_size_MHz": 3.44, "highest_NQR_line_MHz": 1.03}, "Mg2": {"Vzz_1e21_V_per_m2": 0.173, "asymmetry": 0.6, "isotope": "25Mg", "quadrupole_coupling_size_MHz": 0.832, "highest_NQR_line_MHz": 0.235}, "Mg3": {"Vzz_1e21_V_per_m2": -0.037, "asymmetry": 0.27, "isotope": "25Mg", "quadrupole_coupling_size_MHz": 0.179, "highest_NQR_line_MHz": 0.053}, "Mg4": {"Vzz_1e21_V_per_m2": -0.019, "asymmetry": 0.5, "isotope": "25Mg", "quadrupole_coupling_size_MHz": 0.093, "highest_NQR_line_MHz": 0.027}, "Co": {"Vzz_1e21_V_per_m2": 10.7, "asymmetry": 0.07, "Vzz_axis": "at 54° to its shortest bond (to O)", "isotope": "59Co", "quadrupole_coupling_size_MHz": 109, "highest_NQR_line_MHz": 23.3}, "Mn": {"Vzz_1e21_V_per_m2": -1.86, "asymmetry": 0.0, "isotope": "55Mn", "quadrupole_coupling_size_MHz": 14.8, "highest_NQR_line_MHz": 4.45}, "O1": {"Vzz_1e21_V_per_m2": 3.53, "asymmetry": 0.33, "isotope": "17O", "quadrupole_coupling_size_MHz": 2.18, "highest_NQR_line_MHz": 0.642}, "O2": {"Vzz_1e21_V_per_m2": 0.98, "asymmetry": 0.01, "isotope": "17O", "quadrupole_coupling_size_MHz": 0.605, "highest_NQR_line_MHz": 0.181}, "O3": {"Vzz_1e21_V_per_m2": 0.31, "asymmetry": 0.51, "isotope": "17O", "quadrupole_coupling_size_MHz": 0.193, "highest_NQR_line_MHz": 0.055}, "O4": {"Vzz_1e21_V_per_m2": 0.122, "asymmetry": 0.9, "isotope": "17O", "quadrupole_coupling_size_MHz": 0.076, "highest_NQR_line_MHz": 0.02}, "O5": {"Vzz_1e21_V_per_m2": 1.58, "asymmetry": 0.36, "isotope": "17O", "quadrupole_coupling_size_MHz": 0.978, "highest_NQR_line_MHz": 0.286}, "O6": {"Vzz_1e21_V_per_m2": 0.25, "asymmetry": 0.65, "isotope": "17O", "quadrupole_coupling_size_MHz": 0.153, "highest_NQR_line_MHz": 0.043}}}, "structure": {"cell": {"a": 8.454, "c": 4.227}, "sites": [["Mg", "2e", 0, 0.5, 0.5], ["Mg", "4k", 0.2488, 0.2488, 0.5], ["Mg", "4l", 0.2497, 0, 0], ["Mg", "4n", 0.2477, 0.5, 0], ["Co", "1b", 0, 0, 0.5], ["Mn", "1d", 0.5, 0.5, 0.5], ["O", "1a", 0, 0, 0], ["O", "1c", 0.5, 0.5, 0], ["O", "2f", 0, 0.5, 0], ["O", "4j", 0.2499, 0.2499, 0], ["O", "4m", 0.2519, 0, 0.5], ["O", "4o", 0.2428, 0.5, 0.5]], "relaxed_in": "r²SCAN+U (U = 2.3 eV on Co and 1.7 eV on Mn)", "starting_structure": "a calculated one from the Materials Project"}, "ground_state": {"method": "r²SCAN+U", "program": "dft", "energy_above_hull_meV_per_atom": 9, "magnetic_order": "antiferromagnetic"}, "notes_on_the_results": {"notes": ["By Löwdin's projections, Co's d orbitals hold 7.29 electrons, and dxy + dx²−y² − (dxz + dyz)/2 − dz² is +0.41, with z along the axis of Vzz. These counts move charge from anions to cations, so they compare only between sites with like neighbours, and to about 0.03 electron. A positive imbalance makes Vzz more positive, but uneven p orbitals, which aren't counted, often outweigh it.", "Where the asymmetry is near 1, Vzz's sign and axis say little.", "The remaining notes are on the crystal's structure and ground state.", "The lowest calculated mixture of competing phases rests on the fitted energy of Co, with which that metal's compounds are usually off by 0.1 eV for each of its atoms, and seldom by over 0.3. Alloys and other metal-rich compounds of Co are left out in r²SCAN+U, and one of them might lower the mixture.", "The electrons with a U may settle in several states, and this is the lowest that a search found in this cell."]}, "run_times": {"this_property": ["r²SCAN+U single point with electric field gradients (64 atoms, 96 k-points, spin-polarised): 1.7 min on 16 vCPUs (AMD EPYC).", "r²SCAN+U single point (64 atoms, 96 k-points, spin-polarised): 2.2 min on 16 vCPUs (AMD EPYC).", "Together these used 62 vCPU-minutes."]}}